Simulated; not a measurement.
{"series": "Reduction of M(IV) with 6 × fluoride, at a net charge of −2, to M(III), with no proton", "what_changes": "the element M", "about": "These values are gathered from the members' own records, and the series may have further members that aren't given here. A pair of members is compared in the methods that have both. The methods disagree on it if two put it in opposite orders, each by more than any stated margin, and it's otherwise too close to tell if one is within that margin. Signs are counted likewise. A percentage is null where the mean size is within the margin. Agreement between methods doesn't show that they're right.", "quantities": [{"quantity": "standard potential against the hydrogen electrode, in V, with 12 outer waters", "methods_and_checks": ["Single points in def2-TZVPD and SMD water, with any CCSD(T) in a local approximation (DLPNO) and near its basis limit, on B3LYP-D4's structures and vibrations of the lowest forms that a learned potential proposed, at 25 °C. Any CCSD(T) has ωB97M-V's outer waters. All methods share their arrangements, which scatter by about 6 kJ/mol a solute, so small differences between members may be chance. Against 76 potentials that were measured, or follow from measured constants, ωB97M-V's values with 12 outer waters were 0.20 V off on average (34% of their mean size), with a mean error of +0.12. The other methods' average misses were: PBE0-D3(BJ) 0.19, r²SCAN-D4 0.31, CCSD(T) 0.08 (on 12). Between like-charged cases that differ only in the ion or the ligand, the 104 changes were off by 35% of their measured mean size, and 96% of the 83 of 0.2 V or more had the right sign. Within one oxidation state, the 46 changes were off by 14% of their measured mean size, and 100% of the 35 of 0.2 V or more had the right sign. The check of ωB97M-V, whose marks were 0.3 V, 50% and 85%, was passed."], "members": [{"member": "Ti", "note": "[TiF₆]²⁻ + e⁻ ⇌ [TiF₆]³⁻.", "ωB97M-V": -0.64, "PBE0-D3(BJ)": -0.74, "r²SCAN-D4": -1.26}, {"member": "Ru", "note": "[RuF₆]²⁻ + e⁻ ⇌ [RuF₆]³⁻.", "ωB97M-V": 0.67, "PBE0-D3(BJ)": 0.3, "r²SCAN-D4": -0.07}, {"member": "Ce", "note": "[CeF₆]²⁻ + e⁻ ⇌ [CeF₆]³⁻.", "ωB97M-V": 0.73, "PBE0-D3(BJ)": 0.84, "r²SCAN-D4": -0.07}], "agreement": {"margin": 0.05, "all methods": {"on_each_member's_sign": {"agree": 1, "disagree": 2}, "on_each_pair's_order": {"agree": 2, "disagree": 0, "too_close_to_tell": 1}}, "PBE0-D3(BJ) against ωB97M-V": {"on_each_member's_sign": {"agree": 3, "disagree": 0}, "on_each_pair's_order": {"agree": 3, "disagree": 0}, "mean_difference": -0.12, "mean_absolute_difference_as_percent_of_the_mean_size": 28.4, "mean_absolute_difference_in_changes_between_members_as_percent_of_their_mean_size": 35.0}, "r²SCAN-D4 against ωB97M-V": {"on_each_member's_sign": {"agree": 1, "disagree": 2}, "on_each_pair's_order": {"agree": 2, "disagree": 0, "too_close_to_tell": 1}, "mean_difference": -0.72, "mean_absolute_difference_as_percent_of_the_mean_size": 105.9, "mean_absolute_difference_in_changes_between_members_as_percent_of_their_mean_size": 13.1}}}, {"quantity": "standard potential against the hydrogen electrode, in V, with no outer waters", "methods_and_checks": ["Single points in def2-TZVPD and SMD water, with any CCSD(T) in a local approximation (DLPNO) and near its basis limit, on B3LYP-D4's structures and vibrations of the lowest forms that a learned potential proposed, at 25 °C. Each species' form was chosen by ωB97M-V, allowing for outer waters, and so needn't be its lowest without them, or in another method. Against 76 potentials that were measured, or follow from measured constants, ωB97M-V's values with no outer waters were 0.47 V off on average (83% of their mean size), with a mean error of +0.43. The other methods' average misses were: PBE0-D3(BJ) 0.36, r²SCAN-D4 0.27, LC-ωPBE-D3(BJ) 0.44, CCSD(T) 0.29 (on 12). Between like-charged cases that differ only in the ion or the ligand, the 104 changes were off by 29% of their measured mean size, and 99% of the 83 of 0.2 V or more had the right sign. Within one oxidation state, the 46 changes were off by 18% of their measured mean size, and 100% of the 35 of 0.2 V or more had the right sign. The check of ωB97M-V, whose marks were 0.3 V, 50% and 85%, was missed."], "members": [{"member": "Ti", "note": "[TiF₆]²⁻ + e⁻ ⇌ [TiF₆]³⁻.", "ωB97M-V": -1.43, "PBE0-D3(BJ)": -1.81, "r²SCAN-D4": -2.33, "LC-ωPBE-D3(BJ)": -1.5}, {"member": "Ru", "note": "[RuF₆]²⁻ + e⁻ ⇌ [RuF₆]³⁻.", "ωB97M-V": -0.12, "PBE0-D3(BJ)": -0.65, "r²SCAN-D4": -1.07, "LC-ωPBE-D3(BJ)": -0.43}, {"member": "Ce", "note": "[CeF₆]²⁻ + e⁻ ⇌ [CeF₆]³⁻.", "ωB97M-V": -0.29, "PBE0-D3(BJ)": -0.49, "r²SCAN-D4": -1.34, "LC-ωPBE-D3(BJ)": -0.09}], "agreement": {"margin": 0.05, "all methods": {"on_each_member's_sign": {"agree": 3, "disagree": 0}, "on_each_pair's_order": {"agree": 2, "disagree": 1}}, "PBE0-D3(BJ) against ωB97M-V": {"on_each_member's_sign": {"agree": 3, "disagree": 0}, "on_each_pair's_order": {"agree": 2, "disagree": 1}, "mean_difference": -0.37, "mean_absolute_difference_as_percent_of_the_mean_size": 60.3, "mean_absolute_difference_in_changes_between_members_as_percent_of_their_mean_size": 25.2}, "r²SCAN-D4 against ωB97M-V": {"on_each_member's_sign": {"agree": 3, "disagree": 0}, "on_each_pair's_order": {"agree": 3, "disagree": 0}, "mean_difference": -0.967, "mean_absolute_difference_as_percent_of_the_mean_size": 157.6, "mean_absolute_difference_in_changes_between_members_as_percent_of_their_mean_size": 11.5}, "LC-ωPBE-D3(BJ) against ωB97M-V": {"on_each_member's_sign": {"agree": 3, "disagree": 0}, "on_each_pair's_order": {"agree": 2, "disagree": 1}, "mean_difference": -0.06, "mean_absolute_difference_as_percent_of_the_mean_size": 31.5, "mean_absolute_difference_in_changes_between_members_as_percent_of_their_mean_size": 38.9}}}]}